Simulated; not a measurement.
{"formula": "La3PTe2", "space_group": "Immm", "property": "plasma frequency and Fermi velocity", "method": {"name": "r²SCAN+rVV10", "program": "The DFT code and BoltzTraP2 26.3.1", "known_error": "In our tests on 28 metals, its plasma frequencies missed the measured ones by 13% in the median and were mostly too high, most of all in the magnets Fe and FeSn, at 1.7 and 2.6 times the measured."}, "notes": ["BoltzTraP2 interpolated the bands from 454 irreducible k-points. The sums over the Fermi surface are at 300 K, without spin–orbit coupling. The plasma frequency is Drude's, unscreened. All electrons are taken to have one mean free path λ, which isn't calculated. Correlations that make electrons heavier are left out."], "structure": {"cell": {"a": 4.386, "b": 6.32, "c": 13.681}, "sites": [["La", "2a", 0, 0, 0], ["La", "4i", 0, 0, 0.355], ["P", "2d", 0.5, 0, 0.5], ["Te", "4j", 0.5, 0, 0.1737]], "relaxed_in": "r²SCAN+rVV10", "starting_structure": "a guess, made by putting other elements into a known structure and scaling its cell"}, "values": {"plasma_frequency_eV": 3.82, "rms_fermi_velocity_1e5_m_per_s": 6.09, "resistivity_times_mean_free_path_1e-16_ohm_m2": 21.2, "lowest_plasma_frequency_eV": 2.92, "highest_plasma_frequency_eV": 4.48, "resistivity_times_mean_free_path_along_best_axis_1e-16_ohm_m2": 16.4, "resistivity_times_mean_free_path_along_worst_axis_1e-16_ohm_m2": 31.9}, "ground_state": {"method": "r²SCAN+rVV10", "program": "dft", "energy_above_hull_meV_per_atom": 23, "magnetic_order": "none"}, "notes_on_the_results": {"notes": ["The plasma frequency is 4.48 eV along b, 3.88 along a and 2.92 along c, with a root mean square of 3.82. On their own k-mesh, these sums have 0.48 states per eV and atom at the Fermi level.", "The resistivity times λ is 16.4 × 10⁻¹⁶ Ω m² along b, 20.3 along a and 31.9 along c, with a harmonic mean of 21.2.", "The remaining notes are on the crystal's structure and ground state.", "Another structure of this formula, one from Alexandria in space group C2/m, lies 22 meV per atom below the crystal."]}, "run_times": {"this_property": ["r²SCAN+rVV10 single point with band energies (6 atoms, 243 k-points, bands at 77 k-points): 24 s on 4 vCPUs (Intel Xeon).", "r²SCAN+rVV10 single point with band energies, 4 runs (6 atoms, 243 k-points): from 11 s (bands at 320 k-points) to 25 s (bands at 454 k-points) on 16 vCPUs (Intel Xeon), summing to 62 s.", "BoltzTraP2, band interpolation and Boltzmann transport, 3 runs (6 atoms, 4 bands): from 4 s (77 irreducible k-points) to 5 s (454 irreducible k-points) on 4 vCPUs (AMD EPYC), summing to 13 s.", "Together these used 19 vCPU-minutes."]}}